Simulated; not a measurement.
{"formula": "V6GaGe", "space_group": "Pm-3", "property": "magnetic ground state among collinear orders", "method": {"name": "r²SCAN", "program": "dft", "known_error": "On metals of V to Ni other than oxides and halides in our tests, it told rightly whether a magnet has a net moment or is an antiferromagnet in 82 of 96, made strong magnets' net moments 14% too large on average, and gave moments to 13 of 22 that have no magnetic order. Its competing phases and elements may have used any of our builds. Put on one zero, their energies agreed within 0.13 meV per atom in nine of ten, but about one magnetic run in fifty ended in another state."}, "notes": ["The moments are spins alone, and a site's is that within a sphere whose radius is about 0.4 of its atom's shortest bond.", "Plain r²SCAN's moments in the antiferromagnetic metals that we tested were about right where the measured ones are large, but 1 to 2 μB too high where those are about 2 μB or less. Plain r²SCAN also gives moments, small or large, to many metals that have no magnetic order."], "caution": "Some of these results are doubtful; see the notes after them.", "structure": {"cell": {"a": 4.768}, "sites": [["V", "6f", 0.251, 0, 0.5], ["Ga", "1a", 0, 0, 0], ["Ge", "1b", 0.5, 0.5, 0.5]], "relaxed_in": "r²SCAN", "starting_structure": "a calculated one from the Materials Project"}, "values": {"magnetic_order": "antiferromagnetic", "kind_of_order_is_decided_in_this_method": false, "net_moment_μB_per_formula_unit": 0.0, "site_moments_μB": {"V": [0.96, -0.96, 0.52, -0.52, 0.48, -0.48]}, "list_of_orders": [{"order": "parallel spins (0.3 μB on V)", "energy_meV_per_magnetic_atom": 0}, {"order": "the ground state's order (spins opposed in 2/3 of the V–V pairs at 2.36 Å)", "energy_meV_per_magnetic_atom": 0.6}, {"order": "no moments", "energy_meV_per_magnetic_atom": 8.9}]}, "ground_state": {"method": "r²SCAN", "program": "dft", "energy_above_hull_meV_per_atom": 25}, "notes_on_the_results": {"notes": ["By their coarse meshes of k-points, the list's energies can be several meV off.", "The magnetic order is undecided, since the lowest states are too close to rank with confidence. One of them has a net moment of 2.3 μB per formula unit, and the values are for another. Spins are opposed in 2/3 of the V–V pairs at 2.37 Å and in 2/3 at 2.39 Å. DFT often gives a metal weak moments that the real one lacks, so this one's may not be real.", "This is the lowest state found from 11 collinear starts. The list's distances and energies, per V, are from rougher runs with fewer k-points, on the structure relaxed from parallel spins. With the two compared states relaxed and with the full k-points, this state lies 2.3 meV per V below parallel spins.", "In its magnetic order, a distortion shifts atoms by up to 0.01 Å, which is averaged out in the structure that is given."]}}